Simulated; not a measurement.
{"series": "A free film of tetragonal (P4₂/nmc) HfO2 with (101) faces, 3 layers of cations thick, at its crystal's own lattice, with both faces ended alike", "what_changes": "the ending", "about": "These values are gathered from the members' own records, and the series may have further members that aren't given here. A pair of members is compared in the methods that have both. The methods disagree on it if two put it in opposite orders, each by more than any stated margin, and it's otherwise too close to tell if one is within that margin. Signs are counted likewise. A percentage is null where the mean size is within the margin. Agreement between methods doesn't show that they're right.", "quantities": [{"quantity": "the film's gap, in eV", "methods_and_checks": [{"for": ["bare"], "about": "Single points, in VASP unless another code is named, on r²SCAN+rVV10 structures that the learned potential PET-MAD searched, at 0 K with static nuclei. One-shot HSE06 is HSE06's energy and levels on r²SCAN+rVV10's orbitals, without self-consistency. The crystals' ionisation energies in HSE06, one-shot or self-consistent, against 9 from photoemission on oxides and GaN: 7% off on average (our mark is 10%), and 3 are too large in size; the changes between them are 71% off (mark 50%), and 24 of 27 go the right way. This missed our marks. A search with twice the effort, from another seed, found a lower form, by over 0.02 J/m², in 0 of 40 bare films that keep their phase. The largest gain was 0.00 J/m², or 0% of their mean surface energy. The records give the forms so found, but a film with no such start may have missed as much. One-shot gaps are wider than self-consistent ones by 10% in TiO2, 32% in CeO2, and within 5% of them in our other compounds that had both."}, {"for": ["4 × (H2O taken up) on each face"], "about": "Single points, in VASP unless another code is named, on r²SCAN+rVV10 structures that the learned potential PET-MAD searched, at 0 K with static nuclei. One-shot HSE06 is HSE06's energy and levels on r²SCAN+rVV10's orbitals, without self-consistency. The crystals' ionisation energies in HSE06, one-shot or self-consistent, against 9 from photoemission on oxides and GaN: 7% off on average (our mark is 10%), and 3 are too large in size; the changes between them are 71% off (mark 50%), and 24 of 27 go the right way. This missed our marks. A search with twice the effort, from another seed, found a lower form, by over 0.02 J/m², in 3 of 34 films with an ending or moved ions that keep their phase. The largest gain was 0.09 J/m², or 8% of their mean surface energy. The records give the forms so found, but a film with no such start may have missed as much. With hydrogen on the faces, the levels depend on which of several nearly tied arrangements is lowest. In 33 of our first 94 watered films with several forms, those within 0.1 eV of each other differed by over 0.5 eV in the vacuum's step, and by up to 1.9 eV, or 30% of an ionisation energy. One-shot gaps are wider than self-consistent ones by 10% in TiO2, 32% in CeO2, and within 5% of them in our other compounds that had both."}, {"for": ["4 × (O replaced by 2 F) on each face"], "about": "Single points, in VASP unless another code is named, on r²SCAN+rVV10 structures that the learned potential PET-MAD searched, at 0 K with static nuclei. One-shot HSE06 is HSE06's energy and levels on r²SCAN+rVV10's orbitals, without self-consistency. The crystals' ionisation energies in HSE06, one-shot or self-consistent, against 9 from photoemission on oxides and GaN: 7% off on average (our mark is 10%), and 3 are too large in size; the changes between them are 71% off (mark 50%), and 24 of 27 go the right way. This missed our marks. A search with twice the effort, from another seed, found a lower form, by over 0.02 J/m², in 3 of 34 films with an ending or moved ions that keep their phase. The largest gain was 0.09 J/m², or 8% of their mean surface energy. The records give the forms so found, but a film with no such start may have missed as much. One-shot gaps are wider than self-consistent ones by 10% in TiO2, 32% in CeO2, and within 5% of them in our other compounds that had both."}], "members": [{"member": "bare", "note": "A film that we count as having left this phase is 0.05 J/m² lower in r²SCAN+rVV10.", "r²SCAN+rVV10": 4.82, "one-shot HSE06": 6.1, "HSE06": 5.98}, {"member": "4 × (H2O taken up) on each face", "note": "A film that we count as having left this phase is 0.11 J/m² lower in r²SCAN+rVV10. Any faces with which it leaves its phase are passed over, so its faces needn't be those that it has at other thicknesses. The bare film that its change counts from is only metastable, 0.05 J/m² over one that has left the phase, in r²SCAN+rVV10.", "r²SCAN+rVV10": 4.78, "one-shot HSE06": 5.56, "HSE06": 5.5}, {"member": "4 × (O replaced by 2 F) on each face", "note": "A film that we count as having left this phase is 0.07 J/m² lower in r²SCAN+rVV10. It was cut through a plane of cations, which left at least one face grooved or stepped, with its outer plane only partly filled. Its layers here are equal groups of cations in order of their heights as cut, and one may span two planes. It's so thin that our marks say little about its phase. It lies on another cut of the crystal than the one that breaks the fewest bonds, on which it ended higher or left its phase. Like films may lie on either cut, and a difference between them can be mainly due to that. The bare film that its change counts from lies on another cut of the crystal, so that change includes rearranging the film from one cut to the other. The bare film that its change counts from is only metastable, 0.05 J/m² over one that has left the phase, in r²SCAN+rVV10.", "r²SCAN+rVV10": 5.56, "one-shot HSE06": 6.85, "HSE06": 6.74}], "agreement": {"margin": 0.05, "all methods": {"on_each_member's_sign": {"agree": 3, "disagree": 0}, "on_each_pair's_order": {"agree": 2, "disagree": 0, "too_close_to_tell": 1}}, "one-shot HSE06 against r²SCAN+rVV10": {"on_each_member's_sign": {"agree": 3, "disagree": 0}, "on_each_pair's_order": {"agree": 2, "disagree": 0, "too_close_to_tell": 1}, "mean_difference": 1.12, "mean_absolute_difference_as_percent_of_the_mean_size": 22.1, "mean_absolute_difference_in_changes_between_members_as_percent_of_their_mean_size": 65.4}, "HSE06 against r²SCAN+rVV10": {"on_each_member's_sign": {"agree": 3, "disagree": 0}, "on_each_pair's_order": {"agree": 2, "disagree": 0, "too_close_to_tell": 1}, "mean_difference": 1.02, "mean_absolute_difference_as_percent_of_the_mean_size": 20.2, "mean_absolute_difference_in_changes_between_members_as_percent_of_their_mean_size": 59.0}}}, {"quantity": "the crystal's ionisation energy through the film's faces, as their mean, in eV", "methods_and_checks": [{"for": ["bare"], "about": "Single points, in VASP unless another code is named, on r²SCAN+rVV10 structures that the learned potential PET-MAD searched, at 0 K with static nuclei. One-shot HSE06 is HSE06's energy and levels on r²SCAN+rVV10's orbitals, without self-consistency. The crystals' ionisation energies in HSE06, one-shot or self-consistent, against 9 from photoemission on oxides and GaN: 7% off on average (our mark is 10%), and 3 are too large in size; the changes between them are 71% off (mark 50%), and 24 of 27 go the right way. This missed our marks. A search with twice the effort, from another seed, found a lower form, by over 0.02 J/m², in 0 of 40 bare films that keep their phase. The largest gain was 0.00 J/m², or 0% of their mean surface energy. The records give the forms so found, but a film with no such start may have missed as much. One-shot gaps are wider than self-consistent ones by 10% in TiO2, 32% in CeO2, and within 5% of them in our other compounds that had both."}, {"for": ["4 × (H2O taken up) on each face"], "about": "Single points, in VASP unless another code is named, on r²SCAN+rVV10 structures that the learned potential PET-MAD searched, at 0 K with static nuclei. One-shot HSE06 is HSE06's energy and levels on r²SCAN+rVV10's orbitals, without self-consistency. The crystals' ionisation energies in HSE06, one-shot or self-consistent, against 9 from photoemission on oxides and GaN: 7% off on average (our mark is 10%), and 3 are too large in size; the changes between them are 71% off (mark 50%), and 24 of 27 go the right way. This missed our marks. A search with twice the effort, from another seed, found a lower form, by over 0.02 J/m², in 3 of 34 films with an ending or moved ions that keep their phase. The largest gain was 0.09 J/m², or 8% of their mean surface energy. The records give the forms so found, but a film with no such start may have missed as much. With hydrogen on the faces, the levels depend on which of several nearly tied arrangements is lowest. In 33 of our first 94 watered films with several forms, those within 0.1 eV of each other differed by over 0.5 eV in the vacuum's step, and by up to 1.9 eV, or 30% of an ionisation energy. One-shot gaps are wider than self-consistent ones by 10% in TiO2, 32% in CeO2, and within 5% of them in our other compounds that had both."}, {"for": ["4 × (O replaced by 2 F) on each face"], "about": "Single points, in VASP unless another code is named, on r²SCAN+rVV10 structures that the learned potential PET-MAD searched, at 0 K with static nuclei. One-shot HSE06 is HSE06's energy and levels on r²SCAN+rVV10's orbitals, without self-consistency. The crystals' ionisation energies in HSE06, one-shot or self-consistent, against 9 from photoemission on oxides and GaN: 7% off on average (our mark is 10%), and 3 are too large in size; the changes between them are 71% off (mark 50%), and 24 of 27 go the right way. This missed our marks. A search with twice the effort, from another seed, found a lower form, by over 0.02 J/m², in 3 of 34 films with an ending or moved ions that keep their phase. The largest gain was 0.09 J/m², or 8% of their mean surface energy. The records give the forms so found, but a film with no such start may have missed as much. One-shot gaps are wider than self-consistent ones by 10% in TiO2, 32% in CeO2, and within 5% of them in our other compounds that had both."}], "members": [{"member": "bare", "note": "A film that we count as having left this phase is 0.05 J/m² lower in r²SCAN+rVV10.", "r²SCAN+rVV10": 7.7, "one-shot HSE06": 8.41, "HSE06": 8.37}, {"member": "4 × (H2O taken up) on each face", "note": "A film that we count as having left this phase is 0.11 J/m² lower in r²SCAN+rVV10. Any faces with which it leaves its phase are passed over, so its faces needn't be those that it has at other thicknesses. The bare film that its change counts from is only metastable, 0.05 J/m² over one that has left the phase, in r²SCAN+rVV10.", "r²SCAN+rVV10": 5.74, "one-shot HSE06": 6.45, "HSE06": 6.44}, {"member": "4 × (O replaced by 2 F) on each face", "note": "A film that we count as having left this phase is 0.07 J/m² lower in r²SCAN+rVV10. It was cut through a plane of cations, which left at least one face grooved or stepped, with its outer plane only partly filled. Its layers here are equal groups of cations in order of their heights as cut, and one may span two planes. It's so thin that our marks say little about its phase. It lies on another cut of the crystal than the one that breaks the fewest bonds, on which it ended higher or left its phase. Like films may lie on either cut, and a difference between them can be mainly due to that. The bare film that its change counts from lies on another cut of the crystal, so that change includes rearranging the film from one cut to the other. The bare film that its change counts from is only metastable, 0.05 J/m² over one that has left the phase, in r²SCAN+rVV10.", "r²SCAN+rVV10": 9.09, "one-shot HSE06": 9.8, "HSE06": 9.94}], "agreement": {"margin": 0.05, "all methods": {"on_each_member's_sign": {"agree": 3, "disagree": 0}, "on_each_pair's_order": {"agree": 3, "disagree": 0}}, "one-shot HSE06 against r²SCAN+rVV10": {"on_each_member's_sign": {"agree": 3, "disagree": 0}, "on_each_pair's_order": {"agree": 3, "disagree": 0}, "mean_difference": 0.71, "mean_absolute_difference_as_percent_of_the_mean_size": 9.5, "mean_absolute_difference_in_changes_between_members_as_percent_of_their_mean_size": 0.0}, "HSE06 against r²SCAN+rVV10": {"on_each_member's_sign": {"agree": 3, "disagree": 0}, "on_each_pair's_order": {"agree": 3, "disagree": 0}, "mean_difference": 0.74, "mean_absolute_difference_as_percent_of_the_mean_size": 9.9, "mean_absolute_difference_in_changes_between_members_as_percent_of_their_mean_size": 5.4}}}, {"quantity": "the mean surface stress, in N/m", "methods_and_checks": [{"for": ["bare"], "about": "Single points, in VASP unless another code is named, on r²SCAN+rVV10 structures that the learned potential PET-MAD searched, at 0 K with static nuclei. One-shot HSE06 is HSE06's energy and levels on r²SCAN+rVV10's orbitals, without self-consistency. It hasn't been checked against measurements. A search with twice the effort, from another seed, found a lower form, by over 0.02 J/m², in 0 of 40 bare films that keep their phase. The largest gain was 0.00 J/m², or 0% of their mean surface energy. The records give the forms so found, but a film with no such start may have missed as much."}, {"for": ["4 × (H2O taken up) on each face", "4 × (O replaced by 2 F) on each face"], "about": "Single points, in VASP unless another code is named, on r²SCAN+rVV10 structures that the learned potential PET-MAD searched, at 0 K with static nuclei. One-shot HSE06 is HSE06's energy and levels on r²SCAN+rVV10's orbitals, without self-consistency. It hasn't been checked against measurements. A search with twice the effort, from another seed, found a lower form, by over 0.02 J/m², in 3 of 34 films with an ending or moved ions that keep their phase. The largest gain was 0.09 J/m², or 8% of their mean surface energy. The records give the forms so found, but a film with no such start may have missed as much."}], "members": [{"member": "bare", "note": "A film that we count as having left this phase is 0.05 J/m² lower in r²SCAN+rVV10.", "r²SCAN+rVV10": 5.76}, {"member": "4 × (H2O taken up) on each face", "note": "A film that we count as having left this phase is 0.11 J/m² lower in r²SCAN+rVV10. Any faces with which it leaves its phase are passed over, so its faces needn't be those that it has at other thicknesses. The bare film that its change counts from is only metastable, 0.05 J/m² over one that has left the phase, in r²SCAN+rVV10.", "r²SCAN+rVV10": -0.15}, {"member": "4 × (O replaced by 2 F) on each face", "note": "A film that we count as having left this phase is 0.07 J/m² lower in r²SCAN+rVV10. It was cut through a plane of cations, which left at least one face grooved or stepped, with its outer plane only partly filled. Its layers here are equal groups of cations in order of their heights as cut, and one may span two planes. It's so thin that our marks say little about its phase. It lies on another cut of the crystal than the one that breaks the fewest bonds, on which it ended higher or left its phase. Like films may lie on either cut, and a difference between them can be mainly due to that. The bare film that its change counts from lies on another cut of the crystal, so that change includes rearranging the film from one cut to the other. The bare film that its change counts from is only metastable, 0.05 J/m² over one that has left the phase, in r²SCAN+rVV10.", "r²SCAN+rVV10": -1.45}]}]}